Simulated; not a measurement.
{"formula": "Y8InSe4", "space_group": "I4/m", "property": "orbital make-up of the electronic states", "method": {"name": "r²SCAN+rVV10, with Löwdin's projections of the states", "program": "our DFT code", "known_error": "In our tests on 61 crystals, our DFT code and VASP agreed within 0.05 eV on a centre and 1 point on a share nine times in ten, but another choice of orbitals often changes a share by 10 to 60% of itself, and typically moves a centre by 0.1 eV, or by 0.3 for an early metal's d and 0.7 for a metal's p."}, "notes": ["Our DFT code projects the states on free atoms' orbitals, made orthogonal by Löwdin's method, and our own script averages over energy, so counts and shares are approximate.", "A shell's centre is the mean energy of the middle 80% of its filled states, over all its element's atoms, and its marks are the means around their 10% and 90% points. Its count includes its share of the bonds, so a formally empty shell has one too.", "Energies are from the Fermi level, and states are counted down to −17 eV. A shell may have gaps between its marks, so its centre is a mean and needn't be a level. Weight in a distant band can pull a mark far out, and the centre too.", "Densities of states are of both spins, and are converged to about 5%, except beside narrow peaks and in dips. Those at the Fermi level are averaged over about 0.1 eV, so beside a steep edge they take in its tail.", "The rest of the states lies in shells that aren't named, such as most elements' outer s, or in no orbital, as between the atoms. Most metals' empty p shells aren't projected on, so their neighbours' counts and shares take in part of that weight.", "The d shell of Y is wide enough to take in part of the neighbours' states, so its weight in the filled states and at the Fermi level can be too high.", "These states are calculated without spin–orbit coupling, which would split In 5p and Se 4p."], "structure": {"cell": {"a": 13.343, "c": 3.971}, "sites": [["Y", "8h", 0.0472, 0.3432, 0], ["Y", "8h", 0.3428, 0.3807, 0], ["In", "2a", 0, 0, 0], ["Se", "8h", 0.1592, 0.6957, 0]], "relaxed_in": "r²SCAN+rVV10", "starting_structure": "a calculated one from the Alexandria database"}, "values": {"filled_shells": {"Y 4d": {"electrons_per_atom": 2.1, "centre_eV": -2.02, "lower_mark_eV": null, "upper_mark_eV": -0.2}, "In 5s": {"electrons_per_atom": 1.2, "centre_eV": -5.64, "lower_mark_eV": -6.6, "upper_mark_eV": -4.3}, "In 5p": {"electrons_per_atom": 2.6, "centre_eV": -1.75, "lower_mark_eV": -3.2, "upper_mark_eV": -0.9}, "Se 4p": {"electrons_per_atom": 4.5, "centre_eV": -4.69, "lower_mark_eV": -5.8, "upper_mark_eV": -3.4}}, "states_at_the_fermi_level_per_eV_per_atom": 0.5, "mean_states_per_eV_per_atom_in_ranges_from_the_fermi_level": {"−1.5 to 0 eV": 0.67, "−0.3 to 0 eV": 0.69, "0 to 0.3 eV": 0.38, "0 to 1.5 eV": 0.75}, "shares_at_the_fermi_level_percent": {"Y 4d": 82, "Se 4p": 3, "In 5p": 3, "the rest": 12}, "states_at_the_fermi_level_per_eV_per_atom_of_its_element": {"Y 4d": 0.66, "In 5s": 0.014, "In 5p": 0.18, "Se 4p": 0.056}}, "ground_state": {"method": "r²SCAN+rVV10", "program": "our DFT code", "energy_above_hull_meV_per_atom": 97, "magnetic_order": "none"}, "notes_on_the_results": {"notes": ["Part of Y 4d lies far down, among the s bands, which pull its lower mark down to −7.4 eV, so that isn't given as a value.", "Within 1.5 eV of the Fermi level the density of states, per eV and atom and averaged over about 0.1 eV, is highest (1.16) at −0.40 eV. It stays above half of that from −0.97 to −0.08 eV. Within 1.5 eV of the Fermi level it is lowest (0.27) at −1.15 eV."]}, "run_times": {"this_property": ["Our DFT code, r²SCAN+rVV10 single point with density of states (13 atoms, 9×9×9 k-mesh, 17×17×17 k-mesh for the density of states): 1.7 min on 16 vCPUs (AMD EPYC)."]}}